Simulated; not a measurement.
{"material": "amorphous Ti₀.₇Ge₀.₃O₂ on InGaP₂", "family": "amorphous insulators on silicon, germanium and other cubic channels", "design": {"channel": "InGaP2", "host": "Ti", "guest": "Ge", "share": 0.3, "nitrogen": 0}, "what": "one cell of amorphous Ti₀.₇Ge₀.₃O₂", "formula": "Ti25Ge11O72", "method": "Quenched from the melt with the learned potential PET-MAD, which also gave the vibrations, and relaxed with its cell in r²SCAN (our DFT code). The gap with vibrations is from one snapshot, so its difference from the gap at rest is noisy. A gap is at Γ. It passes over one filled level for every 20 anions, and up to as many empty ones that are spread over fewer than ten atoms. Our DFT code is version 0.2.0, and VASP is version 6.6.1, in our patched build r10. PET-MAD gives forces in two ways, as the gradient of its energy and by a quicker direct prediction, which needn't agree with it. This cell was quenched with the gradient, and the glasses in the method's own check against measurements with the direct forces. The optical permittivity is from r²SCAN in VASP.", "check_against_measurements": {"summary": "This method failed its check, against internal photoemission from one group on 12 channels and photoemission from seven groups on silicon. Between channels, a change in the insulator's conduction edge over the channel's valence edge was 0.68 eV off (root mean square), where 0.5 was allowed and predicting no change gives 0.70. A change of insulator was 0.69 eV off for electrons, against 0.64, and 0.87 for holes, against 0.92. Without silica, both were about twice as far off as predicting no change. Against internal photoemission, the conduction edges of insulators other than silica lay 0.5 eV too low on silicon, on average, and 0.5 eV too high on germanium. Barriers for holes were 0.7 eV too high on average, and Al₂O₃'s and HfO₂'s on silicon 0.9 to 2.3 eV too high. Nine of the alloy channels weren't compared, SiGe among them. The channel's gap, which the barrier for electrons subtracts, is unchecked, as are the density, the permittivity and the bonds.", "properties": {}}, "caveats": ["By our own rule, a cell is partly crystallised if its cations' strongest Bragg peak is over half a perfect crystal's. Glassy ones have 0.15 to 0.4 of it, and some lie between.", "The hybrid's gaps of these glasses can miss those of real films by about 2 eV either way. Silica's is 9.9 eV against a measured 8.9 (Afanas'ev and Stesmans, 2000)."], "quench_ps": 13.8, "partly_crystallised": false, "density_g_cm3": 3.266, "optical_permittivity_zz": 3.791, "gap_ev": {"r2scan": 3.583, "hse06": 4.814, "dielectric_dependent_pbe0": 5.719, "dielectric_dependent_pbe0_with_vibrations": 5.413}, "cations": {"Ge": {"anions_around": 4.273, "median_bond_angstrom": 1.763}, "Ti": {"anions_around": 4.88, "median_bond_angstrom": 1.854}}, "largest_force_left_ev_angstrom": 0.055, "structure_from_learned_potential": {"lattice_angstrom": [[11.718, 0.0, 0.0], [0.0, 11.718, 0.0], [0.0, 0.0, 11.718]], "sites_fractional": [["Ti", 0.8944, 0.0408, 0.9748], ["Ge", 0.0542, 0.5218, 0.6243], ["Ti", 0.8222, 0.2817, 0.9742], ["O", 0.5375, 0.663, 0.0271], ["Ge", 0.7096, 0.7579, 0.6157], ["O", 0.4046, 0.7086, 0.2189], ["Ge", 0.1386, 0.4659, 0.3462], ["O", 0.2508, 0.6129, 0.9205], ["O", 0.5907, 0.225, 0.8699], ["O", 0.3814, 0.7195, 0.4377], ["O", 0.5225, 0.8868, 0.1126], ["Ti", 0.2628, 0.7365, 0.2742], ["O", 0.9011, 0.4859, 0.6432], ["O", 0.0702, 0.4727, 0.9913], ["O", 0.2307, 0.3671, 0.8835], ["O", 0.1782, 0.2635, 0.083], ["O", 0.1926, 0.7492, 0.1375], ["O", 0.7405, 0.8817, 0.6886], ["Ge", 0.2381, 0.2233, 0.8316], ["Ti", 0.4602, 0.8522, 0.486], ["Ge", 0.4183, 0.9301, 0.0134], ["Ti", 0.9055, 0.1228, 0.4623], ["O", 0.5872, 0.2201, 0.4129], ["O", 0.8346, 0.8979, 0.9596], ["Ti", 0.33, 0.3656, 0.0341], ["O", 0.0095, 0.8802, 0.6201], ["O", 0.2263, 0.5905, 0.3375], ["Ge", 0.0665, 0.3674, 0.1008], ["Ti", 0.7975, 0.7559, 0.2225], ["O", 0.6318, 0.4587, 0.805], ["O", 0.2873, 0.4427, 0.1559], ["O", 0.2697, 0.0793, 0.4834], ["O", 0.2233, 0.8694, 0.3449], ["O", 0.4303, 0.2921, 0.116], ["O", 0.037, 0.052, 0.4234], ["Ti", 0.3291, 0.0551, 0.6247], ["O", 0.6802, 0.3792, 0.5573], ["Ti", 0.5391, 0.5456, 0.699], ["O", 0.4147, 0.4415, 0.7285], ["Ti", 0.5723, 0.3697, 0.9265], ["Ti", 0.7918, 0.5102, 0.7856], ["O", 0.855, 0.1628, 0.8834], ["O", 0.3713, 0.2079, 0.9015], ["O", 0.9819, 0.9959, 0.8199], ["O", 0.8464, 0.3883, 0.8586], ["Ti", 0.9162, 0.639, 0.447], ["Ti", 0.1782, 0.0194, 0.3727], ["O", 0.508, 0.5361, 0.5411], ["O", 0.2836, 0.5059, 0.5371], ["O", 0.4958, 0.992, 0.9009], ["O", 0.905, 0.2784, 0.4844], ["Ti", 0.8276, 0.4047, 0.5191], ["O", 0.4613, 0.1107, 0.6938], ["O", 0.3829, 0.9086, 0.6008], ["O", 0.5855, 0.7856, 0.5394], ["O", 0.0192, 0.0527, 0.064], ["O", 0.5977, 0.0878, 0.2183], ["O", 0.6886, 0.6214, 0.6794], ["O", 0.0428, 0.4898, 0.4645], ["O", 0.8104, 0.6151, 0.8846], ["O", 0.0447, 0.668, 0.5731], ["Ti", 0.4197, 0.6395, 0.9314], ["O", 0.6449, 0.7175, 0.2466], ["O", 0.4908, 0.9795, 0.3991], ["Ti", 0.8815, 0.7495, 0.9425], ["Ti", 0.5445, 0.3531, 0.475], ["Ti", 0.1483, 0.5061, 0.8658], ["O", 0.8621, 0.0595, 0.5946], ["O", 0.3253, 0.0296, 0.071], ["O", 0.9094, 0.7768, 0.7768], ["O", 0.9224, 0.7046, 0.3133], ["O", 0.44, 0.4665, 0.9598], ["O", 0.456, 0.4333, 0.3516], ["Ge", 0.0406, 0.7538, 0.7074], ["Ti", 0.1724, 0.0862, 0.0787], ["Ti", 0.3852, 0.564, 0.4425], ["O", 0.2276, 0.0169, 0.7304], ["O", 0.4739, 0.6533, 0.7885], ["O", 0.8211, 0.5175, 0.416], ["O", 0.3588, 0.7952, 0.9646], ["O", 0.1501, 0.8143, 0.7939], ["O", 0.3876, 0.1885, 0.308], ["O", 0.9351, 0.3054, 0.0756], ["O", 0.8102, 0.1091, 0.3421], ["O", 0.4205, 0.3091, 0.5474], ["O", 0.2293, 0.3498, 0.3582], ["Ti", 0.3595, 0.3356, 0.2657], ["Ge", 0.13, 0.9701, 0.8319], ["Ge", 0.4845, 0.1261, 0.8386], ["Ti", 0.3124, 0.3813, 0.6368], ["O", 0.7936, 0.1212, 0.0792], ["O", 0.6844, 0.3621, 0.0214], ["O", 0.2581, 0.2324, 0.685], ["O", 0.1674, 0.9262, 0.9727], ["O", 0.0314, 0.7273, 0.974], ["O", 0.1476, 0.128, 0.898], ["Ti", 0.1791, 0.7666, 0.9838], ["Ge", 0.5336, 0.7437, 0.1537], ["O", 0.1744, 0.0817, 0.2321], ["O", 0.8197, 0.7329, 0.5175], ["Ge", 0.5122, 0.1129, 0.3355], ["O", 0.0485, 0.442, 0.23], ["Ti", 0.7485, 0.0567, 0.212], ["Ti", 0.8903, 0.9409, 0.6937], ["O", 0.1501, 0.4306, 0.694], ["O", 0.8253, 0.7064, 0.0868], ["O", 0.0583, 0.601, 0.7681], ["O", 0.7914, 0.9081, 0.2144]]}, "structure_after_r2scan": {"lattice_angstrom": [[11.756, 0.29, -0.174], [0.29, 11.467, -0.093], [-0.174, -0.093, 11.884]], "sites_fractional": [["Ti", 0.8872, 0.0513, 0.9793], ["Ge", 0.0556, 0.5209, 0.6276], ["Ti", 0.823, 0.304, 0.9689], ["O", 0.5407, 0.6558, 0.024], ["Ge", 0.7067, 0.7689, 0.6157], ["O", 0.4124, 0.693, 0.2158], ["Ge", 0.1377, 0.4698, 0.3483], ["O", 0.2506, 0.6158, 0.9196], ["O", 0.581, 0.2206, 0.844], ["O", 0.3876, 0.7053, 0.4302], ["O", 0.5193, 0.88, 0.1212], ["Ti", 0.2721, 0.7302, 0.2705], ["O", 0.9061, 0.4822, 0.6394], ["O", 0.0727, 0.4824, 0.9964], ["O", 0.2324, 0.3688, 0.8892], ["O", 0.178, 0.2678, 0.0862], ["O", 0.1985, 0.7524, 0.1361], ["O", 0.7329, 0.8996, 0.6824], ["Ge", 0.2371, 0.224, 0.8328], ["Ti", 0.4477, 0.8452, 0.4819], ["Ge", 0.4202, 0.9295, 0.0175], ["Ti", 0.9106, 0.1203, 0.4588], ["O", 0.5845, 0.1991, 0.4182], ["O", 0.8292, 0.9062, 0.9644], ["Ti", 0.3348, 0.3661, 0.0387], ["O", 0.9974, 0.8861, 0.626], ["O", 0.2272, 0.5905, 0.3419], ["Ge", 0.0645, 0.3765, 0.1022], ["Ti", 0.8051, 0.7509, 0.2217], ["O", 0.6484, 0.4587, 0.7864], ["O", 0.2906, 0.4464, 0.1578], ["O", 0.259, 0.0897, 0.4835], ["O", 0.2431, 0.8696, 0.3428], ["O", 0.4261, 0.279, 0.1235], ["O", 0.0363, 0.0332, 0.4176], ["Ti", 0.3133, 0.0513, 0.6247], ["O", 0.6925, 0.3662, 0.5451], ["Ti", 0.5479, 0.5534, 0.6943], ["O", 0.4383, 0.432, 0.7386], ["Ti", 0.5649, 0.3724, 0.8899], ["Ti", 0.8011, 0.5242, 0.7841], ["O", 0.839, 0.1736, 0.8866], ["O", 0.3699, 0.196, 0.9028], ["O", 0.9731, 0.0043, 0.8237], ["O", 0.8652, 0.4025, 0.8591], ["Ti", 0.9152, 0.641, 0.4522], ["Ti", 0.1803, 0.0203, 0.3688], ["O", 0.512, 0.5262, 0.5436], ["O", 0.2897, 0.5037, 0.5471], ["O", 0.5037, 0.9845, 0.9116], ["O", 0.9271, 0.2777, 0.4759], ["Ti", 0.8357, 0.4007, 0.5145], ["O", 0.4513, 0.0816, 0.6962], ["O", 0.3567, 0.899, 0.5868], ["O", 0.5724, 0.7837, 0.5516], ["O", 0.0174, 0.0648, 0.0594], ["O", 0.5958, 0.0802, 0.2178], ["O", 0.6929, 0.6301, 0.6794], ["O", 0.0486, 0.4936, 0.4676], ["O", 0.7971, 0.6276, 0.8886], ["O", 0.0399, 0.6706, 0.5819], ["Ti", 0.4206, 0.6384, 0.9293], ["O", 0.6565, 0.7071, 0.2403], ["O", 0.4891, 0.9643, 0.3941], ["Ti", 0.8806, 0.7565, 0.9438], ["Ti", 0.5497, 0.3376, 0.4796], ["Ti", 0.1448, 0.5114, 0.8704], ["O", 0.8604, 0.075, 0.5925], ["O", 0.3252, 0.0337, 0.0724], ["O", 0.8994, 0.7827, 0.7791], ["O", 0.9279, 0.7034, 0.3209], ["O", 0.4404, 0.4604, 0.9592], ["O", 0.4584, 0.4177, 0.3568], ["Ge", 0.0309, 0.7584, 0.7137], ["Ti", 0.1707, 0.0914, 0.079], ["Ti", 0.3837, 0.5499, 0.4447], ["O", 0.2112, 0.0187, 0.7265], ["O", 0.4724, 0.6536, 0.7892], ["O", 0.8251, 0.5182, 0.4171], ["O", 0.3585, 0.796, 0.9654], ["O", 0.1429, 0.8164, 0.7974], ["O", 0.3819, 0.175, 0.3079], ["O", 0.9332, 0.3177, 0.0782], ["O", 0.8079, 0.1158, 0.3439], ["O", 0.4283, 0.2996, 0.5555], ["O", 0.232, 0.3496, 0.3567], ["Ti", 0.3592, 0.3268, 0.2657], ["Ge", 0.1225, 0.9786, 0.8333], ["Ge", 0.4818, 0.113, 0.8361], ["Ti", 0.328, 0.3799, 0.6466], ["O", 0.7925, 0.1272, 0.0871], ["O", 0.675, 0.3667, 0.9933], ["O", 0.2644, 0.234, 0.6898], ["O", 0.1669, 0.9339, 0.9721], ["O", 0.0335, 0.7338, 0.9722], ["O", 0.1412, 0.1373, 0.8946], ["Ti", 0.1797, 0.7708, 0.984], ["Ge", 0.5376, 0.7322, 0.154], ["O", 0.1688, 0.0831, 0.2306], ["O", 0.812, 0.7396, 0.517], ["Ge", 0.5103, 0.0976, 0.333], ["O", 0.0477, 0.4527, 0.231], ["Ti", 0.7491, 0.0593, 0.2133], ["Ti", 0.8806, 0.9572, 0.6944], ["O", 0.162, 0.4387, 0.7003], ["O", 0.8416, 0.7058, 0.0881], ["O", 0.0429, 0.5996, 0.774], ["O", 0.7961, 0.9068, 0.2171]]}, "run_times": ["r²SCAN and HSE06 on the channel's crystal in our DFT code (8 atoms): 85 s on 16 vCPUs (Intel Xeon).", "melt and quench of the insulator on the channel with PET-MAD, 10 runs (238 atoms): 1,126 to 1,318 s each on 16 vCPUs (AMD EPYC).", "r²SCAN relaxation of the stack in our DFT code, 10 runs (238 atoms): 188 to 605 s each on 16 vCPUs (AMD EPYC, Intel Xeon).", "melt, quench and vibrations of the glass with PET-MAD, on its energy's gradient, 6 runs (108 atoms): 3,731 to 4,130 s each on 4 vCPUs (AMD EPYC).", "r²SCAN relaxation of the glass in our DFT code, 6 runs (108 atoms): 197 to 462 s each on 16 vCPUs (AMD EPYC).", "levels of the glass in our DFT code, once with HSE06 and twice with dielectric-dependent PBE0, 6 runs (108 atoms): 349 to 421 s each on 16 vCPUs (AMD EPYC)."]}